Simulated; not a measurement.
{"formula": "SrAg2GaSn", "space_group": "Imm2", "property": "Bader charges", "method": {"name": "r²SCAN, with Bader's analysis of the density", "program": "our DFT code", "known_error": "In our tests on over 100 crystals, our DFT code's and VASP's mean charges of an element differed by 0.01 e in the median, and by about 0.3 e at most, in perchlorates, where our DFT code's match a calculation with all the electrons."}, "notes": ["Sites are numbered by element in the order of the structure's list, and are given only where an element's atoms differ by 0.05 e or more.", "A Bader charge is not an oxidation state: in a salt it's usually smaller, and in an alloy it also counts how the atoms share the space.", "Our own script averages the atoms' charges, and gives any maximum of the density on a bond between two like atoms of a non-metal or metalloid to those atoms.", "Electrons between the atoms, as in an electride, count as an atom's unless the density has a maximum there.", "The values leave out spin–orbit coupling."], "values": {"mean_charges_e": {"Sr": 1.41, "Ag": -0.48, "Ga": -0.27, "Sn": -0.18}, "charges_of_unlike_sites_e": {"Ag1": -0.6, "Ag2": -0.37}, "mean_basin_volumes_Å3": {"Sr": 20.2, "Ag": 24.4, "Ga": 21.6, "Sn": 27.2}}, "structure": {"cell": {"a": 4.403, "b": 4.593, "c": 11.635}, "sites": [["Sr", "2a", 0, 0, 0], ["Ag", "2a", 0, 0, 0.3901], ["Ag", "2b", 0, 0.5, 0.73], ["Ga", "2a", 0, 0, 0.61], ["Sn", "2b", 0, 0.5, 0.252]], "relaxed_in": "r²SCAN", "starting_structure": "a calculated one from the Alexandria database"}, "ground_state": {"method": "r²SCAN", "program": "our DFT code", "energy_above_hull_meV_per_atom": 38, "magnetic_order": "none"}, "run_times": {"this_property": ["Our DFT code, r²SCAN single point with Bader charges (5 atoms, 864 k-points): 40 s on 4 vCPUs (Intel Xeon)."]}}